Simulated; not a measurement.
{"formula": "TeSe2", "space_group": "R-3m", "property": "relaxed structure and formation energy", "method": {"name": "r²SCAN+rVV10", "program": "our DFT code", "known_error": "On layered crystals in our tests, it missed measured formation enthalpies by 0.08 eV per atom and volumes by 1.9% on average. Its competing phases and elements may have used one too. Put on one zero, their energies agreed within 0.13 meV per atom in nine of ten, but about one magnetic run in fifty ended in another state."}, "notes": ["A learned potential took the relaxation's first steps, and DFT finished it. No distortion of lower symmetry was looked for, except any that an order of spins or orbitals brings, so the crystal may be unstable against one.", "The values with spin–orbit coupling rest on a further run, with no atom moved. All the others leave it out. In our tests on six compounds, our DFT code and VASP differed by 0.01 eV per atom on average in the coupling's effect on the formation energy.", "The hull is built from a list of measured and predicted phases of these elements, in the same method. Most of those were relaxed by a learned potential and then loosely by DFT, which in a few left the potential's cell as it was.", "A label such as Te1 counts that element's sites, in the structure's order.", "The formation energy is relative to trigonal Te and trigonal Se.", "Its two gaps alone don't show whether spin–orbit coupling has inverted the bands.", "With spin–orbit coupling a gap in r²SCAN+rVV10 is usually too narrow, unless the bands are inverted, so it needn't be nearer the real one than the gap without."], "caution": "Some of these results are doubtful; see the notes after them.", "values": {"formation_energy_eV_per_atom": 0.001, "energy_above_hull_meV_per_atom": 14, "cohesive_energy_eV_per_atom": 2.64, "band_gap_eV": 0.19, "gap_is_direct": true, "least_direct_gap_eV": 0.19, "density_g_per_cm3": 5.71, "volume_Å3_per_atom": 27.68, "magnetic_order": "none", "formation_energy_with_spin_orbit_eV_per_atom": 0.011, "band_gap_with_spin_orbit_eV": 0.05, "least_direct_gap_with_spin_orbit_eV": 0.05, "dimensions_of_bonding": 2, "is_polar": false, "nearest_neighbours_Å": {"Te–Se": 2.82}, "neighbours": {"Te1": "6 Se at 2.82 Å [TeSe₆ octahedron]", "Te2": "6 Se at 2.82 Å [TeSe₆ octahedron]", "Se1": "3 Te at 2.82 Å", "Se2": "3 Te at 2.82 Å"}, "lowest_mixture_of_other_formulas": [{"formula": "TeSe", "space_group": "P1", "share_of_atoms": 0.667, "formation_energy_eV_per_atom": -0.015, "structure_is_from": "the Materials Project"}, {"formula": "Se", "share_of_atoms": 0.333}], "energy_above_that_mixture_meV_per_atom": 10}, "structure": {"cell": {"a": 3.937, "c": 37.108}, "sites": [["Te", "3a", 0, 0, 0], ["Te", "3b", 0, 0, 0.5], ["Se", "6c", 0, 0, 0.1217], ["Se", "6c", 0, 0, 0.2884]], "relaxed_in": "r²SCAN+rVV10", "before_relaxation": {"source": "a calculated one from the Alexandria database", "space_group": "C2/m", "cell": {"a": 6.899, "b": 3.986, "c": 13.372, "beta": 99.41}, "sites": [["Te", "2a", 0, 0, 0], ["Te", "2d", 0, 0.5, 0.5], ["Se", "4i", 0.1266, 0, 0.3739], ["Se", "4i", 0.2935, 0, 0.8739]]}}, "notes_on_the_results": {"notes": ["With a gap as narrow as this crystal's, r²SCAN+rVV10 can put the wrong valley lowest, as it does in Ge.", "The crystal's relaxation began in space group C2/m with 6 atoms in the primitive cell, and ended within 0.03 Å of the higher symmetry of space group R-3m.", "Through its 6 Se, each Te shares edges with 6 Te.", "The strongest bonds, judged by their lengths, form layers, and the shortest contact between those is Se–Se at 3.65 Å.", "The crystal lies 14 meV per atom above another structure of this formula, one from the Materials Project in space group C2, whose strongest bonds, judged by their lengths, form chains. That structure has a formation energy of −0.014 eV per atom and 28.5 Å³ per atom, and is listed with 3 atoms in its primitive cell. On its own mesh of k-points, that structure's gap is 1.0 eV in r²SCAN+rVV10.", "No moments survive from a start with parallel spins.", "The band gap is direct, at Γ.", "In r²SCAN+rVV10, a gap as narrow as this crystal's is often half the real one, or less."]}, "run_times": {"relaxation_and_ground_state": ["The learned potential PET-MAD, first guess at the structure, which DFT may not use (6 atoms): 11 s on 4 vCPUs (AMD EPYC).", "Our DFT code, r²SCAN+rVV10 single point, 4 runs (6 atoms): from 4 s (80 k-points) to 9 s (80 k-points, spin-polarised, light settings) on 4 vCPUs (AMD EPYC), summing to 27 s.", "Our DFT code, r²SCAN+rVV10 relaxation, 2 runs (6 atoms): 8 s (120 k-points, 7 steps) and 9 s (240 k-points, 5 steps) on 16 vCPUs (AMD EPYC).", "Our DFT code, r²SCAN+rVV10 single point with band energies (6 atoms, 128 k-points, bands at 219 k-points): 9 s on 16 vCPUs (AMD EPYC).", "Our DFT code, r²SCAN+rVV10 single point with band energies, 2 runs (6 atoms, 128 k-points): 7 s (bands at 15 k-points) and 11 s (bands at 32 k-points) on 4 vCPUs (AMD EPYC).", "Our DFT code, r²SCAN+rVV10+SOC single point with band energies, 2 runs (6 atoms, 80 k-points): 8 s (bands at 12 k-points) and 11 s (with a search for the band edges over many further k-points) on 16 vCPUs (AMD EPYC).", "Together these used 16 vCPU-minutes."]}}